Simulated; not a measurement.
{"formula": "YFeRuGe2", "space_group": "I-4m2", "property": "magnetic ordering temperature, exchange couplings and magnons", "method": {"name": "r²SCAN linear response, with a classical Monte Carlo", "program": "The DFT code and UppASD 6.0.2"}, "notes": ["These values belong to the calculated collinear order, which may well not be the real one, and another order would have others.", "The spins are turned slightly, with all the electrons free to relax, and the energy is mapped on E = −Σ J e·e over pairs of unit vectors, so a positive J favours parallel spins.", "The model leaves out anisotropy, which can hold a collinear order against a small gain.", "The Curie–Weiss temperature is much rougher than an ordering temperature, and can have the wrong sign where couplings compete.", "A coupling's neighbours are the number of such pairs that an atom of its first site has, on average.", "The remaining notes are on the crystal's structure and ground state.", "r²SCAN puts the magnetic metals Cr, Fe and Co too low in energy beside many of their compounds, so one that has been made can seem unstable, most of all where that element is among its competing phases.", "r²SCAN can give a metal moments that are too large, or that the real one lacks, and can choose the wrong order."], "caution": "Some of these results are doubtful; see the notes after them.", "structure": {"cell": {"a": 3.985, "c": 10.737}, "sites": [["Y", "2a", 0, 0, 0], ["Fe", "2c", 0, 0.5, 0.25], ["Ru", "2d", 0, 0.5, 0.75], ["Ge", "4e", 0, 0, 0.3823]], "relaxed_in": "r²SCAN", "starting_structure": "a calculated one from the Open Quantum Materials Database"}, "values": {"neel_temperature_K": null, "mean_field_temperature_K": null, "curie_weiss_temperature_K": -521, "model_keeps_the_order": false, "magnon_bandwidth_meV": null, "mean_spins_with_what_they_induce_μB": {"Fe": 3.05}, "chief_couplings": [{"pair": "Fe–Fe", "distance_Å": 3.99, "neighbours": 2, "spins": "opposed", "J_meV": -15.7}, {"pair": "Fe–Fe", "distance_Å": 3.99, "neighbours": 2, "spins": "parallel", "J_meV": -10.5}, {"pair": "Fe–Fe", "distance_Å": 5.64, "neighbours": 4, "spins": "opposed", "J_meV": -11.3}, {"pair": "Fe–Fe", "distance_Å": 6.06, "neighbours": 4, "spins": "parallel", "J_meV": -6.6}, {"pair": "Fe–Fe", "distance_Å": 6.06, "neighbours": 4, "spins": "opposed", "J_meV": -4.6}, {"pair": "Fe–Fe", "distance_Å": 7.97, "neighbours": 2, "spins": "parallel", "J_meV": -1.3}, {"pair": "Fe–Fe", "distance_Å": 7.97, "neighbours": 2, "spins": "parallel", "J_meV": 0.5}, {"pair": "Fe–Fe", "distance_Å": 8.28, "neighbours": 4, "spins": "parallel", "J_meV": -0.5}, {"pair": "Fe–Fe", "distance_Å": 8.28, "neighbours": 12, "spins": "67% opposed", "J_meV": 0.5}, {"pair": "Fe–Fe", "distance_Å": 8.91, "neighbours": 4, "spins": "opposed", "J_meV": 1.3}, {"pair": "Fe–Fe", "distance_Å": 8.91, "neighbours": 4, "spins": "parallel", "J_meV": -1.3}, {"pair": "Fe–Fe", "distance_Å": 11.96, "neighbours": 2, "spins": "parallel", "J_meV": -1.7}, {"pair": "Fe–Fe", "distance_Å": 11.96, "neighbours": 2, "spins": "opposed", "J_meV": 0.8}]}, "ground_state": {"method": "r²SCAN", "program": "dft", "energy_above_hull_meV_per_atom": 24, "magnetic_order": "antiferromagnetic"}, "notes_on_the_results": {"notes": ["In this calculation it is a metal.", "All of one atom's couplings add up to: Fe +37.6 meV. In such a sum each counts as positive where it favours this order. The model fades them out between 12 and 24 Å, and each sum is of the faded ones, though the chief couplings are given whole. Pairs that the crystal's symmetry relates have different couplings in this order, which no Heisenberg model on a rigid lattice would give. The couplings are therefore averaged, and then add up to: Fe +56.3 meV. In the model, parallel spins lie 95 meV per spin above this order, with the structure held.", "Cooled in UppASD, the model ends in a spiral or canted state, 0.66 meV per spin below this order. That gain is 2.3% of the cooled state's energy. In that state the Fe–Fe pairs at 6.06 Å that are opposed in this order have a mean cosine of 0.00, and the Fe–Fe pairs at 6.06 Å that are parallel in this order have a mean cosine of 0.00. That is for the averaged couplings. With those that were calculated, a small turn lowers this order's energy markedly, so a canted state or another order may lie lower.", "In a classical Monte Carlo (UppASD) the cooled state orders at 126 K, against 223 K in mean field. Since that state isn't the collinear order that was calculated, neither of its temperatures is given as a value. Couplings from small turns may not hold so far from the calculated order, so they suggest only that turning some spins would lower it.", "The response is on a k-mesh of 675 points, with a smearing of 0.1 eV.", "A metal's distant couplings converge slowly. In our test on 142 metals of up to 16 atoms, by the force theorem, a k-mesh 1.5 times as fine, with the couplings faded out by 36 Å, changed the mean-field temperature by a median 1%. It changed those stiffnesses and magnon speeds that we would give as values by a median 3%, and one in ten by over 14%, and it reversed the order's stability against small turns in 9 of the metals."]}, "run_times": {"this_property": ["r²SCAN single point (10 atoms, 108 k-points, spin-polarised, light settings): 16 s on 4 vCPUs (AMD EPYC).", "r²SCAN single point with exchange couplings (10 atoms, 675 k-points, spin-polarised): 21 min on 16 vCPUs (Intel Xeon).", "UppASD, classical Heisenberg Monte Carlo temperature scan with the model's ground state (2 spins and 684 couplings per cell, supercells of some thousands of spins): 5.6 min on 2 vCPUs (AMD EPYC).", "Together these used 5.8 vCPU-hours."]}}